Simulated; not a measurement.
{"formula": "Mg2HgS3", "space_group": "Fdd2", "property": "infrared spectrum", "method": {"name": "r²SCAN, from the harmonic vibrations at Γ and the Born charges", "program": "dft", "known_error": "In our tests of r²SCAN on 200 measured infrared and Raman lines of 41 crystals, half of the frequencies were within 1.6% and nine in ten within 7%, soft ones worst, but no intensity was compared with a measurement."}, "notes": ["By symmetry, the optical modes are 17A2, seen in Raman spectra alone; and 16A1 + 18B1 + 18B2, seen in both Raman and infrared spectra.", "Only a few kinds of bond are examined in naming a mode's motion, so it may also stretch others.", "The lines are at their harmonic, transverse frequencies. Stability away from Γ wasn't calculated. Intensities are areas, averaged over directions and for a mole of the formula as it's written. A relative one has the largest as 100, and is null where symmetry forbids the line. Brackets give the direction of the field that is absorbed. Only the main shares of the kinetic energy are given.", "The values leave out spin–orbit coupling.", "The remaining notes are on the crystal's structure and ground state.", "The gap in r²SCAN is typically 20 to 30% too narrow, by our tests."], "values": {"infrared_active_lines": 52, "strongest_line_cm-1": 351, "its_intensity_km_per_mol": 339, "total_intensity_km_per_mol": 2227, "highest_polar_longitudinal_frequency_cm-1": 402, "lines": [{"frequency_cm-1": 29, "symmetry": "A1 (∥ c)", "relative_intensity": 0, "raman_active": true, "kinetic_energy": "Hg 86%"}, {"frequency_cm-1": 31, "symmetry": "B1 (∥ a)", "relative_intensity": 0, "raman_active": true, "kinetic_energy": "Hg 92%"}, {"frequency_cm-1": 33, "symmetry": "B2 (∥ b)", "relative_intensity": 0, "raman_active": true, "kinetic_energy": "Hg 86%"}, {"frequency_cm-1": 35, "symmetry": "A2", "relative_intensity": null, "raman_active": true, "kinetic_energy": "Hg 91%"}, {"frequency_cm-1": 43, "symmetry": "A2", "relative_intensity": null, "raman_active": true, "kinetic_energy": "Hg 91%"}, {"frequency_cm-1": 44, "symmetry": "B1 (∥ a)", "relative_intensity": 0, "raman_active": true, "kinetic_energy": "Hg 90%"}, {"frequency_cm-1": 44, "symmetry": "A1 (∥ c)", "relative_intensity": 0, "raman_active": true, "kinetic_energy": "Hg 87%"}, {"frequency_cm-1": 45, "symmetry": "B2 (∥ b)", "relative_intensity": 0, "raman_active": true, "kinetic_energy": "Hg 80%"}, {"frequency_cm-1": 55, "symmetry": "A2", "relative_intensity": null, "raman_active": true, "kinetic_energy": "Hg 88%"}, {"frequency_cm-1": 60, "symmetry": "A1 (∥ c)", "relative_intensity": 5, "raman_active": true, "kinetic_energy": "Hg 36%, S 36%, Mg 29%"}, {"frequency_cm-1": 69, "symmetry": "B1 (∥ a)", "relative_intensity": 3, "raman_active": true, "kinetic_energy": "S 38%, Hg 31%, Mg 31%"}, {"frequency_cm-1": 72, "symmetry": "B2 (∥ b)", "relative_intensity": 3, "raman_active": true, "kinetic_energy": "S 45%, Mg 35%, Hg 20%"}, {"frequency_cm-1": 78, "symmetry": "B2 (∥ b)", "relative_intensity": 2, "raman_active": true, "kinetic_energy": "S 42%, Mg 34%, Hg 24%"}, {"frequency_cm-1": 96, "symmetry": "A1 (∥ c)", "relative_intensity": 2, "raman_active": true, "kinetic_energy": "S 49%, Mg 44%"}, {"frequency_cm-1": 100, "symmetry": "A2", "relative_intensity": null, "raman_active": true, "kinetic_energy": "S 51%, Mg 48%"}, {"frequency_cm-1": 100, "symmetry": "B1 (∥ a)", "relative_intensity": 0, "raman_active": true, "kinetic_energy": "S 54%, Mg 46%"}, {"frequency_cm-1": 115, "symmetry": "A2", "relative_intensity": null, "raman_active": true, "kinetic_energy": "S 50%, Mg 48%"}, {"frequency_cm-1": 119, "symmetry": "B1 (∥ a)", "relative_intensity": 0, "raman_active": true, "kinetic_energy": "S 52%, Mg 47%"}, {"frequency_cm-1": 124, "symmetry": "B2 (∥ b)", "relative_intensity": 1, "raman_active": true, "kinetic_energy": "S 51%, Mg 45%"}, {"frequency_cm-1": 136, "symmetry": "B1 (∥ a)", "relative_intensity": 2, "raman_active": true, "kinetic_energy": "S 51%, Mg 46%"}, {"frequency_cm-1": 146, "symmetry": "A1 (∥ c)", "relative_intensity": 0, "raman_active": true, "kinetic_energy": "S 50%, Mg 48%"}, {"frequency_cm-1": 147, "symmetry": "B2 (∥ b)", "relative_intensity": 0, "raman_active": true, "kinetic_energy": "S 53%, Mg 44%"}, {"frequency_cm-1": 149, "symmetry": "A2", "relative_intensity": null, "raman_active": true, "kinetic_energy": "S 53%, Mg 44%"}, {"frequency_cm-1": 159, "symmetry": "B1 (∥ a)", "relative_intensity": 0, "raman_active": true, "kinetic_energy": "S 59%, Mg 39%"}, {"frequency_cm-1": 177, "symmetry": "B2 (∥ b)", "relative_intensity": 8, "raman_active": true, "kinetic_energy": "S 55%, Mg 34%"}, {"frequency_cm-1": 181, "symmetry": "A1 (∥ c)", "relative_intensity": 0, "raman_active": true, "kinetic_energy": "S 66%, Mg 21%", "motion": "stretches Hg–S"}, {"frequency_cm-1": 192, "symmetry": "B1 (∥ a)", "relative_intensity": 13, "raman_active": true, "kinetic_energy": "S 64%, Mg 26%", "motion": "stretches Hg–S"}, {"frequency_cm-1": 201, "symmetry": "A2", "relative_intensity": null, "raman_active": true, "kinetic_energy": "S 62%, Mg 29%"}, {"frequency_cm-1": 218, "symmetry": "A1 (∥ c)", "relative_intensity": 16, "raman_active": true, "kinetic_energy": "S 67%, Mg 27%", "motion": "stretches Hg–S"}, {"frequency_cm-1": 219, "symmetry": "B1 (∥ a)", "relative_intensity": 13, "raman_active": true, "kinetic_energy": "S 83%", "motion": "stretches Hg–S"}, {"frequency_cm-1": 225, "symmetry": "B2 (∥ b)", "relative_intensity": 0, "raman_active": true, "kinetic_energy": "S 74%, Mg 20%", "motion": "stretches Hg–S"}, {"frequency_cm-1": 232, "symmetry": "A2", "relative_intensity": null, "raman_active": true, "kinetic_energy": "S 78%, Mg 15%", "motion": "stretches Hg–S"}, {"frequency_cm-1": 236, "symmetry": "B2 (∥ b)", "relative_intensity": 29, "raman_active": true, "kinetic_energy": "S 79%, Mg 16%", "motion": "stretches Hg–S"}, {"frequency_cm-1": 240, "symmetry": "B1 (∥ a)", "relative_intensity": 12, "raman_active": true, "kinetic_energy": "S 84%", "motion": "stretches Hg–S"}, {"frequency_cm-1": 244, "symmetry": "A2", "relative_intensity": null, "raman_active": true, "kinetic_energy": "S 90%", "motion": "stretches Hg–S"}, {"frequency_cm-1": 245, "symmetry": "A1 (∥ c)", "relative_intensity": 35, "raman_active": true, "kinetic_energy": "S 81%", "motion": "stretches Hg–S"}, {"frequency_cm-1": 260, "symmetry": "B2 (∥ b)", "relative_intensity": 5, "raman_active": true, "kinetic_energy": "S 90%", "motion": "stretches Hg–S"}, {"frequency_cm-1": 262, "symmetry": "A1 (∥ c)", "relative_intensity": 0, "raman_active": true, "kinetic_energy": "S 94%", "motion": "stretches Hg–S"}, {"frequency_cm-1": 268, "symmetry": "A2", "relative_intensity": null, "raman_active": true, "kinetic_energy": "S 100%", "motion": "stretches Hg–S"}, {"frequency_cm-1": 270, "symmetry": "B1 (∥ a)", "relative_intensity": 10, "raman_active": true, "kinetic_energy": "S 85%", "motion": "stretches Hg–S"}, {"frequency_cm-1": 271, "symmetry": "A1 (∥ c)", "relative_intensity": 4, "raman_active": true, "kinetic_energy": "S 97%"}, {"frequency_cm-1": 276, "symmetry": "A1 (∥ c)", "relative_intensity": 15, "raman_active": true, "kinetic_energy": "S 84%, Mg 16%"}, {"frequency_cm-1": 277, "symmetry": "A2", "relative_intensity": null, "raman_active": true, "kinetic_energy": "S 85%"}, {"frequency_cm-1": 278, "symmetry": "B2 (∥ b)", "relative_intensity": 2, "raman_active": true, "kinetic_energy": "S 87%"}, {"frequency_cm-1": 286, "symmetry": "A2", "relative_intensity": null, "raman_active": true, "kinetic_energy": "S 99%"}, {"frequency_cm-1": 309, "symmetry": "B2 (∥ b)", "relative_intensity": 32, "raman_active": true, "kinetic_energy": "Mg 77%, S 22%", "motion": "stretches Mg–S"}, {"frequency_cm-1": 309, "symmetry": "B1 (∥ a)", "relative_intensity": 37, "raman_active": true, "kinetic_energy": "Mg 74%, S 26%", "motion": "stretches Mg–S"}, {"frequency_cm-1": 318, "symmetry": "B2 (∥ b)", "relative_intensity": 25, "raman_active": true, "kinetic_energy": "Mg 67%, S 33%", "motion": "stretches Mg–S"}, {"frequency_cm-1": 320, "symmetry": "A1 (∥ c)", "relative_intensity": 30, "raman_active": true, "kinetic_energy": "Mg 63%, S 37%", "motion": "stretches Mg–S"}, {"frequency_cm-1": 324, "symmetry": "A2", "relative_intensity": null, "raman_active": true, "kinetic_energy": "Mg 65%, S 35%", "motion": "stretches Mg–S"}, {"frequency_cm-1": 327, "symmetry": "A1 (∥ c)", "relative_intensity": 0, "raman_active": true, "kinetic_energy": "Mg 56%, S 43%", "motion": "stretches Mg–S"}, {"frequency_cm-1": 327, "symmetry": "A2", "relative_intensity": null, "raman_active": true, "kinetic_energy": "Mg 64%, S 36%", "motion": "stretches Mg–S"}, {"frequency_cm-1": 329, "symmetry": "B2 (∥ b)", "relative_intensity": 11, "raman_active": true, "kinetic_energy": "Mg 67%, S 33%", "motion": "stretches Mg–S"}, {"frequency_cm-1": 332, "symmetry": "B1 (∥ a)", "relative_intensity": 43, "raman_active": true, "kinetic_energy": "Mg 67%, S 32%", "motion": "stretches Mg–S"}, {"frequency_cm-1": 337, "symmetry": "B1 (∥ a)", "relative_intensity": 3, "raman_active": true, "kinetic_energy": "Mg 52%, S 48%", "motion": "stretches Mg–S"}, {"frequency_cm-1": 338, "symmetry": "A1 (∥ c)", "relative_intensity": 8, "raman_active": true, "kinetic_energy": "Mg 52%, S 48%", "motion": "stretches Mg–S"}, {"frequency_cm-1": 339, "symmetry": "B2 (∥ b)", "relative_intensity": 31, "raman_active": true, "kinetic_energy": "Mg 56%, S 44%", "motion": "stretches Mg–S"}, {"frequency_cm-1": 341, "symmetry": "A2", "relative_intensity": null, "raman_active": true, "kinetic_energy": "Mg 53%, S 47%", "motion": "stretches Mg–S"}, {"frequency_cm-1": 341, "symmetry": "B1 (∥ a)", "relative_intensity": 17, "raman_active": true, "kinetic_energy": "Mg 54%, S 46%", "motion": "stretches Mg–S"}, {"frequency_cm-1": 342, "symmetry": "B1 (∥ a)", "relative_intensity": 59, "raman_active": true, "kinetic_energy": "Mg 56%, S 44%", "motion": "stretches Mg–S"}, {"frequency_cm-1": 343, "symmetry": "B2 (∥ b)", "relative_intensity": 45, "raman_active": true, "kinetic_energy": "Mg 55%, S 45%", "motion": "stretches Mg–S"}, {"frequency_cm-1": 345, "symmetry": "B2 (∥ b)", "relative_intensity": 13, "raman_active": true, "kinetic_energy": "Mg 52%, S 48%", "motion": "stretches Mg–S"}, {"frequency_cm-1": 346, "symmetry": "A1 (∥ c)", "relative_intensity": 0, "raman_active": true, "kinetic_energy": "Mg 50%, S 50%", "motion": "stretches Mg–S"}, {"frequency_cm-1": 347, "symmetry": "A2", "relative_intensity": null, "raman_active": true, "kinetic_energy": "Mg 53%, S 47%", "motion": "stretches Mg–S"}, {"frequency_cm-1": 349, "symmetry": "B1 (∥ a)", "relative_intensity": 6, "raman_active": true, "kinetic_energy": "Mg 52%, S 48%", "motion": "stretches Mg–S"}, {"frequency_cm-1": 351, "symmetry": "A1 (∥ c)", "relative_intensity": 100, "raman_active": true, "kinetic_energy": "S 50%, Mg 50%", "motion": "stretches Mg–S"}, {"frequency_cm-1": 351, "symmetry": "B2 (∥ b)", "relative_intensity": 13, "raman_active": true, "kinetic_energy": "Mg 52%, S 48%", "motion": "stretches Mg–S"}, {"frequency_cm-1": 371, "symmetry": "A2", "relative_intensity": null, "raman_active": true, "kinetic_energy": "Mg 54%, S 45%", "motion": "stretches Mg–S"}, {"frequency_cm-1": 379, "symmetry": "B1 (∥ a)", "relative_intensity": 0, "raman_active": true, "kinetic_energy": "Mg 58%, S 42%", "motion": "stretches Mg–S"}]}, "structure": {"cell": {"a": 8.116, "b": 24.353, "c": 11.504}, "sites": [["Mg", "8a", 0, 0, 0], ["Mg", "8a", 0, 0, 0.4986], ["Mg", "16b", 0.0015, 0.1657, 0.4978], ["Hg", "16b", 0.0004, 0.3312, 0.4989], ["S", "16b", 0, 0.2455, 0.3684], ["S", "16b", 0.0102, 0.0811, 0.875], ["S", "16b", 0.0092, 0.4173, 0.8775]], "relaxed_in": "r²SCAN", "starting_structure": "a calculated one from the Alexandria database"}, "ground_state": {"method": "r²SCAN", "program": "dft", "energy_above_hull_meV_per_atom": 34, "magnetic_order": "none"}, "notes_on_the_results": {"notes": ["The Born charges, as means over directions and each element's atoms, are 1.95 for Mg, 2.38 for Hg and −2.09 for S."]}, "run_times": {"this_property": ["r²SCAN DFPT Γ-point phonons, permittivity and Born charges with their ground state (24 atoms, 32 k-points, further k-points of its own for the field's response): 3.4 min on 16 vCPUs (AMD EPYC)."]}}